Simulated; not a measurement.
{"formula": "Ca2Mg2CuP3", "space_group": "P6_3/mmc", "property": "Seebeck coefficient against doping and temperature", "of": {"carriers": "electrons"}, "method": {"name": "Boltzmann equation at a constant relaxation time, on r²SCAN's bands with spin–orbit coupling", "program": "The DFT code and BoltzTraP2 26.3.1", "known_error": "In our tests on 18 doped crystals with gaps under 1 eV in r²SCAN, it missed 76 measured coefficients by 24 μV/K in the median, and nine in ten by under 100. Our checks add no k-points between the lines that a note describes, so a value can occasionally be off by several times what they show, above all where many bands cross near an edge, as in a supercell."}, "notes": ["Each mass is that of one parabolic band with as many electrons and the same conductivity or Seebeck coefficient. Those are of the electrons alone, and count the undoped crystal's own among them.", "The values without an axis are for grains of all orientations side by side.", "While one sign of carrier conducts, the coefficient depends on how the relaxation time changes with energy, and not on its length. The second set of values has scattering in proportion to the density of states, which in doped crystals missed measurements by more, nearly always falling short, and sometimes had the wrong sign.", "Doping only moves the Fermi level in the static crystal's bands, which is crude at 10²¹ per cm³. Phonon drag and polarons are left out, and whether the crystal can be so doped or so heated isn't calculated."], "caution": "Some of these results are doubtful; see the notes after them.", "structure": {"cell": {"a": 4.142, "c": 21.77}, "sites": [["Ca", "4e", 0, 0, 0.1615], ["Mg", "4f", "1/3", "2/3", 0.543], ["Cu", "2c", "1/3", "2/3", 0.25], ["P", "2d", "1/3", "2/3", 0.75], ["P", "4f", "1/3", "2/3", 0.0796]], "relaxed_in": "r²SCAN", "starting_structure": "a calculated one, made by putting other elements into a structure from the Materials Project or the Crystallography Open Database and relaxing it with the learned potential PET-OMat"}, "values": {"net_doping_per_cm3": [1e+18, 1e+19, 1e+20, 1e+21], "seebeck_coefficient_microvolt_per_K": {"300 K": [-508, -311, -132, -45], "600 K": [-592, -402, -212, -87], "900 K": [-186, -443, -274, -124]}, "seebeck_coefficient_with_scattering_by_density_of_states_microvolt_per_K": {"300 K": [-462, -267, -93, 6], "600 K": [-532, -343, -152, -11], "900 K": [5, -356, -198, -40]}, "seebeck_coefficient_by_axis_microvolt_per_K": {"a": {"300 K": [-508, -312, -133, -46], "600 K": [-594, -404, -215, -90], "900 K": [-149, -444, -278, -127]}, "c": {"300 K": [null, null, null, null], "600 K": [null, null, null, null], "900 K": [null, null, null, null]}}, "conductivity_over_relaxation_time_1e18_per_ohm_m_s": {"300 K": [0.07, 0.7, 6.8, 46], "600 K": [0.064, 0.63, 6.1, 44], "900 K": [0.16, 0.56, 5.2, 41]}, "conductivity_over_relaxation_time_by_axis_1e18_per_ohm_m_s": {"a": {"300 K": [0.089, 0.89, 8.7, 61], "600 K": [0.082, 0.81, 7.9, 59], "900 K": [0.22, 0.73, 6.9, 55]}, "c": {"300 K": [null, null, null, null], "600 K": [null, null, null, null], "900 K": [null, null, null, null]}}, "undoped_seebeck_coefficient_microvolt_per_K": {"600 K": null, "900 K": 5}, "undoped_seebeck_coefficient_with_scattering_by_density_of_states_microvolt_per_K": {"600 K": 135, "900 K": 177}, "undoped_seebeck_coefficient_by_axis_microvolt_per_K": {"a": {"600 K": 38, "900 K": 45}, "c": {"600 K": null, "900 K": null}}, "undoped_conductivity_over_relaxation_time_1e18_per_ohm_m_s": {"600 K": 0.008, "900 K": 0.15}, "undoped_conductivity_over_relaxation_time_by_axis_1e18_per_ohm_m_s": {"a": {"600 K": 0.011, "900 K": 0.21}, "c": {"600 K": null, "900 K": null}}, "undoped_carriers_of_each_sign_per_cm3": {"600 K": 6.3e+16, "900 K": 1.3e+18}, "fermi_level_above_the_conduction_band_bottom_eV": {"300 K": [-0.09, -0.03, 0.06, 0.26], "600 K": [-0.23, -0.11, 0.02, 0.24], "900 K": [-0.36, -0.23, -0.04, 0.21]}, "conductivity_mass_in_electron_masses": {"300 K": [0.4, 0.4, 0.41, 0.62], "600 K": [0.44, 0.45, 0.46, 0.64], "900 K": [0.52, 0.52, 0.54, 0.69]}, "seebeck_mass_in_electron_masses": {"300 K": [1.1, 1.1, 1.1, 1.5], "600 K": [1.1, 1.1, 1.1, 1.5], "900 K": [1.3, 1.3, 1.3, 1.6]}, "highest_power_factor_over_relaxation_time_1e10_W_per_m_K2_s": {"300 K": 12, "600 K": 33, "900 K": 63}, "doping_at_that_power_factor_per_cm3": {"300 K": 9e+19, "600 K": 1e+21, "900 K": 1e+21}, "seebeck_coefficient_at_that_power_factor_microvolt_per_K": {"300 K": -142, "600 K": -87, "900 K": -124}, "with_a_coefficient_of_at_least_100_microvolt_per_K": {"highest_power_factor_over_relaxation_time_1e10_W_per_m_K2_s": {"600 K": 32}, "doping_at_that_power_factor_per_cm3": {"600 K": 6e+20}, "seebeck_coefficient_at_that_power_factor_microvolt_per_K": {"600 K": -101}}, "gap_of_these_bands_eV": 0.73}, "ground_state": {"method": "r²SCAN", "program": "dft", "energy_above_hull_meV_per_atom": 15, "magnetic_order": "none"}, "notes_on_the_results": {"notes": ["The undoped crystal's own electrons and holes change the coefficient by 10 μV/K or more up to 10¹⁹ per cm³ at 900 K, and the second set's often at heavier doping and lower temperature too. Those values hang on the gap, and on giving electrons and holes the same relaxation time. r²SCAN usually makes a gap too narrow. HSE06 gives these bands a gap of 1.15 eV.", "The bands have a gap of 0.73 eV, against a gap of 0.75 eV without spin–orbit coupling.", "The sums count the calculated bands' states within 1.2 eV of the band edges, with BoltzTraP2's limit on the Fermi function's argument (fd._FD_XMAX) set to 60. For the second set, our script finds the mean squared velocity at each energy in bins of 0.005 meV, on up to eight randomly shifted k-meshes.", "BoltzTraP2 interpolated the bands from 213 k-points that symmetry leaves distinct, and misses further points near the edges by about 2 meV. The crystal's lattice planes lie up to 21.8 Å apart, so each k-point near a band edge was put on a line of 16 across the zone, at right angles to those planes. As a check, the sums were repeated with lines of half as many, and with a Fourier series that is smoother from one line to the next, each time with other random shifts. That changes the given tables of Seebeck coefficients and conductivities by 5% or less, with a coefficient's size taken as at least 86 μV/K and at most 500. Any that it changes by over 5%, or doesn't give, is null, as is an axis's coefficient wherever its conductivity is. So is any mass or power factor that rests on one, or itself changes by over 10%, or whose best doping isn't settled.", "The undoped values hang on the gap, and the coefficient above all on the assumption that electrons and holes have the same relaxation time. At 600 K they hold only for a perfect crystal, since a real one's defects can outnumber so few carriers. At 300 K so few carriers cross the gap that they aren't given.", "The highest power factor is sought among the dopings of 10¹⁷ to 10²¹ per cm³ that give the coefficient the carriers' own sign, and leave the Fermi level within 0.5 eV of the gap. At 600 and 900 K it is still rising at one of those limits. At 600 K its coefficient is under 100 μV/K in size, so the carriers' own conduction of heat would leave a poor thermoelectric.", "The remaining notes are on the crystal's structure and ground state.", "At its size, the gap in r²SCAN is typically 20 to 40% too narrow, by our tests, and can be under half the real one."]}, "run_times": {"this_property": ["r²SCAN+SOC single point with band energies, 3 runs (16 atoms, 98 k-points): from 28 s (bands at 24 k-points) to 72 s (bands at 67 k-points) on 16 vCPUs (Intel Xeon), summing to 2.5 min.", "r²SCAN+SOC single point with band energies (16 atoms, 98 k-points, bands at 132 k-points): 70 s on 16 vCPUs (Intel Xeon).", "BoltzTraP2, band interpolation and Boltzmann transport, 3 runs (16 atoms, 10 bands): from 10 s (121 irreducible k-points) to 32 s (213 irreducible k-points) on 4 vCPUs (AMD EPYC), summing to 72 s.", "Together these used 63 vCPU-minutes."]}}